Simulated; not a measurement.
{"material": "amorphous SiO₂/largely crystalline HfO₂ with an oxide layer of 50% Ba and 50% Dy", "family": "dipole layers between amorphous silica and largely crystalline hafnia", "design": {"dopant": "Dy", "codopant": "Ba", "share": 50}, "added_cations_1e14_per_cm2": {"Ba": 3.63, "Dy": 3.63}, "method": "Learned potentials made this structure. NEP89 quenched the two films, and PET-MAD relaxed them, and then, with every mass set to 25 u, melted the middle of the stack at 5000 K, held it at 3200 K for 4.5 ps, cooled it to 1400 K in 9 ps and then to 100 K, and relaxed it. r²SCAN in our DFT code at 500 eV (PAW, Γ point, dipole correction) then relaxed it for up to 12 steps, towards 0.12 eV/Å. Atoms tagged 0 stayed where the potentials put them, and those tagged 2 moved as one body. The undoped stacks' and crystalline oxides' values were calculated beforehand in our DFT code, with the same PAW files. A threshold shift is the vacuum step of a blank, which is the same stack with a layer of HfO₂, less this stack's. The learned potential is poor for open 4f shells, so it melted Y in place of Dy, and only the DFT relaxation tells the two apart. There Dy is trivalent, with its 4f electrons held in the core, so their levels are left out of the gap.", "check_against_measurements": "This method missed its check: for six elements, differences between mean shifts were 0.32 V off, where 0.25 was allowed and predicting no change gives 0.44. That supports a large change's direction, and not its size. The other quantities are unchecked. No measured shift was compared for Ba. Measured with Dy alone, in other stacks: about −0.25 V from a 1 nm cap, of which an unknown share reached the interface (Van Elshocht et al., Journal of Vacuum Science and Technology B 27, 209, 2009).", "limits": "There is no silicon channel, gate metal or fixed charge, and the layer was put at the interface by hand. The potentials have no explicit long-range electrostatics. PET-MAD's energies favour large dipoles more than r²SCAN's do, so it probably exaggerates differences between layers. The slab's free faces can set its gap. The melt's height is fixed by an assumed volume for each oxide, which the added thickness mostly repeats.", "note": "This is one small glass. Its step scatters from glass to glass by 0.6 to 1.2 V, depending on the layer, so only the mean of many is a prediction. A state's shares are as our DFT code divides it among the atoms, and another division would give other shares.", "caution": "Some of these results are doubtful; see the notes after them.", "zero_of_the_shifts": "The blank only adds HfO₂ to HfO₂, which should shift nothing, yet its vacuum step lies 0.26 ± 0.05 V from that of the stack with no layer, for an unknown cause. So the zero of these shifts is unsure by about that much, and those from the blank were mostly more negative than the measured ones.", "threshold_shift_of_all_cells_V": {"mean": -0.98, "standard_error": 0.08, "cells": 128, "mean_from_the_stack_with_no_layer": -0.715}, "r2SCAN": {"vacuum_step_hafnia_less_silica_eV": 0.706, "slab_gap_eV": 3.53, "highest_filled_state_shares": {"O": 0.95, "Si": 0.0, "Hf": 0.05, "Ba": 0.0, "Dy": 0.0}, "lowest_empty_state_shares": {"O": 0.7, "Si": 0.26, "Hf": 0.0, "Ba": 0.02, "Dy": 0.01}, "threshold_shift_V": -1.996, "largest_force_left_eV_per_angstrom": 0.117, "dopants": {"Ba": {"effective_coordination_number": 5.97, "oxygen_bond_angstrom": 2.766, "share_of_its_oxygens_on_Si": 0.5, "share_of_its_oxygens_on_Hf": 0.68}, "Dy": {"effective_coordination_number": 5.09, "oxygen_bond_angstrom": 2.255, "share_of_its_oxygens_on_Si": 0.4, "share_of_its_oxygens_on_Hf": 0.7}}, "Si_O_Si_bridges": 41, "oxygens_on_one_Si": 14, "O_O_bonds": 0}, "structure_from_the_learned_potentials": {"cell_angstrom": [10.5, 10.5, 29.0], "elements": "O O O Si O Si Si Si Si O O O Si O O Si O O Si O Si O O Si O Si O Si O Si O O O O O Si O O Si O Si O O O O O O Si O O O O O O O Si O Si Si Si Si O Si O O O O O Si O O O O Hf O Hf Hf O O O O O O O O O Hf Hf O O O Hf O Hf O O O O Hf O Hf O O O Hf O Hf Hf O O O O Hf Hf Hf O Hf Hf O Hf O O O Hf Hf Hf O O O Hf O Hf O O O O O O O O Hf O O O Ba Ba Ba O Dy O Dy Dy O Ba O O O O O Dy O O", "tags": "101001111001011111000011000010001111110101010010000100011110101101010100221221221222211121211122222122112111212212211112111122121221112121111222111111111111111111", "positions_angstrom": [[2.725, 5.178, 10.25], [8.64, 5.703, 7.442], [2.374, 9.775, 9.085], [5.654, 4.928, 6.632], [6.681, 10.021, 8.742], [6.053, 0.958, 8.999], [1.982, 6.531, 16.93], [2.486, 6.313, 11.44], [1.546, 4.779, 9.183], [6.353, 4.644, 8.079], [8.553, 8.902, 7.324], [2.033, 5.073, 16.186], [1.719, 0.686, 8.423], [8.803, 0.29, 12.059], [3.706, 2.241, 17.013], [10.336, 10.386, 12.5], [4.662, 0.881, 9.801], [1.033, 1.065, 12.413], [2.967, 1.622, 5.854], [2.766, 3.223, 5.543], [8.082, 9.222, 8.821], [2.188, 3.916, 7.912], [7.545, 8.088, 9.893], [1.685, 0.271, 11.047], [8.873, 7.211, 5.295], [7.969, 4.474, 8.289], [9.904, 9.843, 5.283], [2.728, 4.519, 6.497], [6.779, 5.413, 14.941], [0.227, 0.651, 5.824], [0.451, 7.987, 6.664], [4.494, 1.259, 5.361], [9.489, 2.256, 10.627], [9.046, 10.326, 9.52], [8.303, 4.498, 9.844], [3.166, 8.314, 9.222], [1.517, 1.392, 9.856], [8.276, 5.853, 17.19], [8.563, 2.838, 5.901], [3.143, 10.374, 11.638], [8.208, 5.837, 5.871], [7.105, 1.582, 10.112], [2.876, 1.287, 7.448], [4.858, 1.588, 12.37], [8.455, 3.114, 7.515], [5.592, 3.574, 5.767], [3.409, 6.115, 12.777], [9.53, 8.482, 6.11], [0.432, 0.506, 7.44], [6.58, 5.996, 5.824], [1.726, 0.815, 5.162], [2.583, 7.702, 10.597], [4.114, 5.325, 6.758], [0.811, 6.047, 8.451], [7.326, 1.817, 5.486], [6.894, 6.262, 16.339], [5.712, 9.612, 11.485], [4.688, 0.392, 11.355], [5.988, 8.177, 10.637], [1.43, 6.865, 7.199], [8.561, 0.977, 10.579], [1.761, 5.754, 6.048], [9.478, 3.858, 10.822], [0.394, 4.172, 10.108], [8.563, 4.352, 5.215], [6.068, 7.055, 11.757], [5.712, 1.647, 7.599], [4.786, 8.217, 9.472], [5.797, 2.002, 6.028], [7.359, 7.782, 15.931], [2.737, 7.598, 7.829], [9.898, 2.016, 5.52], [8.108, 3.047, 22.025], [9.582, 10.046, 23.409], [9.93, 9.313, 16.416], [9.584, 3.046, 23.409], [1.745, 8.296, 22.306], [2.243, 10.006, 17.517], [0.378, 4.794, 23.777], [2.858, 6.546, 22.022], [6.925, 3.44, 17.267], [5.579, 6.548, 21.828], [8.437, 1.297, 23.838], [3.186, 4.796, 23.836], [8.106, 6.549, 22.026], [9.568, 7.886, 19.405], [0.244, 3.264, 19.737], [8.811, 9.694, 19.934], [0.377, 8.296, 23.78], [4.077, 0.689, 19.247], [5.578, 10.046, 21.828], [1.713, 10.187, 19.381], [1.472, 1.256, 15.328], [4.185, 0.17, 16.896], [0.331, 3.045, 21.821], [5.626, 1.296, 23.785], [2.86, 3.046, 22.021], [8.437, 8.298, 23.838], [4.332, 3.045, 23.412], [1.775, 1.581, 20.195], [6.995, 1.297, 22.313], [3.184, 1.297, 23.835], [10.332, 0.115, 19.075], [9.965, 3.25, 16.088], [6.996, 4.797, 22.312], [5.919, 0.925, 16.192], [0.762, 6.567, 19.561], [5.808, 9.985, 19.593], [0.329, 10.045, 21.823], [7.266, 2.784, 14.412], [0.329, 6.546, 21.823], [8.438, 4.799, 23.837], [3.332, 2.594, 18.975], [6.993, 8.297, 22.315], [1.747, 4.794, 22.306], [3.61, 10.165, 14.988], [8.972, 7.957, 17.341], [1.376, 3.074, 16.111], [7.877, 9.493, 18.204], [4.329, 10.046, 23.413], [6.869, 8.431, 20.278], [6.862, 4.994, 20.095], [1.627, 4.802, 20.244], [1.633, 5.638, 14.121], [1.746, 1.296, 22.306], [9.582, 6.546, 23.409], [5.078, 9.219, 17.893], [5.626, 4.795, 23.782], [5.633, 6.174, 17.317], [4.329, 6.545, 23.412], [5.581, 3.045, 21.828], [5.818, 2.841, 15.736], [0.524, 9.625, 11.166], [10.392, 9.414, 13.725], [3.184, 8.296, 23.834], [1.72, 8.349, 20.182], [0.377, 1.297, 23.777], [4.322, 4.136, 19.328], [10.254, 6.014, 14.455], [9.018, 2.671, 19.036], [7.994, 4.358, 18.664], [2.857, 10.046, 22.022], [8.106, 10.047, 22.025], [5.625, 8.296, 23.787], [5.017, 8.006, 14.258], [9.219, 7.228, 12.444], [8.57, 1.1, 16.857], [1.035, 6.233, 12.136], [8.824, 4.284, 14.614], [7.232, 0.761, 20.068], [1.325, 9.548, 15.512], [3.031, 1.701, 13.782], [1.628, 3.672, 14.067], [5.739, 4.17, 12.468], [9.078, 4.386, 12.276], [2.332, 7.405, 15.549], [0.466, 6.912, 17.467], [4.35, 3.26, 14.438], [2.726, 6.562, 18.364], [4.958, 6.085, 19.391], [9.836, 5.069, 19.345], [1.464, 3.033, 18.156]]}, "structure_after_r2SCAN": {"cell_angstrom": [10.5, 10.5, 29.0], "elements": "O O O Si O Si Si Si Si O O O Si O O Si O O Si O Si O O Si O Si O Si O Si O O O O O Si O O Si O Si O O O O O O Si O O O O O O O Si O Si Si Si Si O Si O O O O O Si O O O O Hf O Hf Hf O O O O O O O O O Hf Hf O O O Hf O Hf O O O O Hf O Hf O O O Hf O Hf Hf O O O O Hf Hf Hf O Hf Hf O Hf O O O Hf Hf Hf O O O Hf O Hf O O O O O O O O Hf O O O Ba Ba Ba O Dy O Dy Dy O Ba O O O O O Dy O O", "tags": "101001111001011111000011000010001111110101010010000100011110101101010100221221221222211121211122222122112111212212211112111122121221112121111222111111111111111111", "positions_angstrom": [[2.696, 5.185, 10.228], [8.64, 5.703, 7.442], [2.36, 9.768, 9.045], [5.654, 4.928, 6.632], [6.681, 10.021, 8.742], [6.03, 0.945, 8.999], [1.869, 6.473, 16.78], [2.403, 6.325, 11.403], [1.52, 4.764, 9.179], [6.353, 4.644, 8.079], [8.553, 8.902, 7.324], [1.86, 5.001, 16.064], [1.719, 0.686, 8.423], [8.735, 0.219, 11.996], [3.604, 2.157, 16.834], [10.261, 10.265, 12.403], [4.631, 0.844, 9.775], [0.945, 0.96, 12.378], [2.967, 1.622, 5.854], [2.766, 3.223, 5.543], [8.082, 9.222, 8.821], [2.188, 3.916, 7.912], [7.536, 8.091, 9.882], [1.628, 0.222, 11.01], [8.873, 7.211, 5.295], [7.969, 4.474, 8.289], [9.904, 9.843, 5.283], [2.728, 4.519, 6.497], [6.67, 5.564, 14.672], [0.227, 0.651, 5.824], [0.451, 7.987, 6.664], [4.494, 1.259, 5.361], [9.464, 2.243, 10.641], [9.029, 10.366, 9.463], [8.305, 4.496, 9.835], [3.166, 8.322, 9.208], [1.506, 1.384, 9.852], [8.199, 5.808, 16.898], [8.563, 2.838, 5.901], [3.086, 10.33, 11.594], [8.208, 5.837, 5.871], [7.076, 1.595, 10.092], [2.876, 1.287, 7.448], [4.781, 1.551, 12.339], [8.455, 3.114, 7.515], [5.592, 3.574, 5.767], [3.291, 6.091, 12.744], [9.53, 8.482, 6.11], [0.432, 0.506, 7.44], [6.58, 5.996, 5.824], [1.726, 0.815, 5.162], [2.595, 7.717, 10.586], [4.114, 5.325, 6.758], [0.811, 6.047, 8.451], [7.326, 1.817, 5.486], [6.792, 6.29, 16.135], [5.67, 9.582, 11.446], [4.636, 0.356, 11.334], [5.959, 8.164, 10.59], [1.43, 6.865, 7.199], [8.525, 0.98, 10.553], [1.761, 5.754, 6.048], [9.458, 3.842, 10.834], [0.368, 4.133, 10.08], [8.563, 4.352, 5.215], [6.007, 7.009, 11.669], [5.712, 1.647, 7.599], [4.787, 8.223, 9.404], [5.797, 2.002, 6.028], [7.235, 7.83, 15.806], [2.737, 7.598, 7.829], [9.898, 2.016, 5.52], [7.942, 2.968, 21.83], [9.416, 9.967, 23.215], [9.785, 9.294, 16.244], [9.418, 2.967, 23.215], [1.579, 8.217, 22.112], [2.118, 9.889, 17.361], [0.212, 4.715, 23.582], [2.692, 6.467, 21.827], [6.874, 3.466, 16.964], [5.413, 6.469, 21.633], [8.271, 1.218, 23.643], [3.02, 4.717, 23.641], [7.94, 6.47, 21.831], [9.424, 7.819, 19.238], [0.107, 3.182, 19.546], [8.701, 9.635, 19.782], [0.211, 8.218, 23.585], [3.933, 0.596, 19.049], [5.412, 9.967, 21.634], [1.603, 10.114, 19.218], [1.305, 1.171, 15.213], [4.053, 0.074, 16.766], [0.166, 2.966, 21.627], [5.46, 1.217, 23.59], [2.694, 2.967, 21.826], [8.272, 8.219, 23.644], [4.166, 2.966, 23.217], [1.634, 1.518, 20.008], [6.829, 1.218, 22.119], [3.019, 1.218, 23.64], [10.222, 0.036, 18.898], [9.795, 3.184, 15.99], [6.831, 4.718, 22.117], [5.807, 0.831, 16.068], [0.631, 6.495, 19.393], [5.695, 9.899, 19.4], [0.163, 9.966, 21.628], [7.029, 2.815, 14.237], [0.164, 6.468, 21.628], [8.272, 4.72, 23.642], [3.202, 2.526, 18.797], [6.827, 8.218, 22.12], [1.581, 4.715, 22.112], [3.47, 10.125, 14.845], [8.862, 7.935, 17.182], [1.193, 3.002, 15.957], [7.76, 9.45, 18.056], [4.163, 9.967, 23.218], [6.706, 8.332, 20.079], [6.749, 4.928, 19.865], [1.484, 4.713, 20.044], [1.492, 5.573, 14.012], [1.58, 1.218, 22.111], [9.416, 6.468, 23.214], [4.951, 9.107, 17.707], [5.461, 4.716, 23.587], [5.552, 6.134, 17.126], [4.164, 6.466, 23.217], [5.415, 2.966, 21.633], [5.627, 2.734, 15.628], [0.472, 9.575, 11.045], [10.318, 9.244, 13.58], [3.018, 8.217, 23.639], [1.572, 8.276, 19.994], [0.211, 1.218, 23.582], [4.223, 4.057, 19.068], [10.119, 5.947, 14.366], [8.864, 2.624, 18.855], [7.899, 4.323, 18.441], [2.691, 9.967, 21.827], [7.94, 9.968, 21.83], [5.459, 8.217, 23.592], [4.853, 7.936, 14.199], [8.988, 7.13, 12.445], [8.449, 1.02, 16.697], [0.922, 6.247, 12.022], [8.608, 4.277, 14.626], [7.095, 0.687, 19.885], [1.209, 9.459, 15.382], [2.914, 1.636, 13.714], [1.493, 3.603, 13.932], [5.616, 4.174, 12.431], [9.024, 4.352, 12.274], [2.23, 7.318, 15.389], [0.367, 6.915, 17.3], [4.187, 3.25, 14.343], [2.625, 6.483, 18.202], [4.855, 6.02, 19.211], [9.726, 5.005, 19.083], [1.337, 2.93, 17.972]]}, "notes_on_the_results": {"known_limit": "Where our DFT code holds a lanthanide's 4f shell in the core, it uses pslibrary's PAW files with an added f projector. That projector was set by agreement with VASP, so a repeat in VASP isn't wholly independent. "}, "run_times": ["melt and quench of 2 cells with the learned potential PET-MAD, 64 runs (162 atoms): 2,044 to 5,319 s each on 4 vCPUs (AMD EPYC, Intel Xeon).", "r²SCAN relaxation in our DFT code, 128 runs (162 atoms): 120 to 1,355 s each on 16 vCPUs (AMD EPYC, Intel Xeon).", "HSE06 single point in our DFT code, 4 runs (162 atoms): 487 to 841 s each on 16 vCPUs (AMD EPYC)."]}